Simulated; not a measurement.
{"formula": "Li2AuPS4", "space_group": "I-4", "property": "refractive index and optical absorption", "method": {"name": "r²SCAN by independent particles, moved to HSE06's gap, without excitons, local fields, phonons or spin–orbit coupling", "program": "dft", "known_error": "In our tests on 54 crystals with direct gaps over 1.2 eV, it missed the refractive index measured below the gap by 3% on average, while Abbe numbers were about a quarter too high, and absorption near the edge was often only half the measured."}, "notes": ["Local fields, which are strong in a molecule or a molecular ion, would lower the index most along its bonds, and can halve the birefringence. If p, d or f levels of Au form a band edge, spin–orbit coupling mixes them, which can brighten a weak or forbidden transition, though not one that parity forbids, and can shrink the spread between polarisations.", "The onsets share the error of HSE06's gap. In our tests on 150 semiconductors to which it gave 1 to 4 eV, HSE06 missed the measured gap by 0.3 eV on average, and was up to about 1 eV too narrow in ionic ones.", "Coordinates of k are in the reciprocal axes of the conventional cell.", "The remaining notes are on the crystal's structure and ground state.", "The gap in r²SCAN is typically 20 to 30% too narrow, by our tests."], "caution": "Some of these results are doubtful; see the notes after them.", "values": {"refractive_index_at_long_wavelengths": 2.34, "electronic_permittivity": 5.45, "refractive_index_at_589_nm": 2.46, "refractive_index_at_589_nm_by_polarisation": {"across c": 2.42, "along c": 2.55}, "birefringence_at_long_wavelengths": 0.094, "birefringence_at_589_nm": 0.13, "abbe_number": 13, "onset_of_direct_absorption_at_1_per_μm_eV": 3.14, "onset_above_band_gap_eV": 0.07, "onset_of_direct_absorption_at_10_per_μm_eV": 3.73, "direct_absorption_at_589_nm_per_μm": 0, "efficiency_of_an_ideal_solar_cell_0.5_μm_thick_by_direct_absorption_percent": 3.1}, "structure": {"cell": {"a": 5.537, "c": 10.464}, "sites": [["Li", "2a", 0, 0, 0], ["Li", "2c", 0, 0.5, 0.25], ["Au", "2b", 0, 0, 0.5], ["P", "2d", 0, 0.5, 0.75], ["S", "8g", 0.2094, 0.2774, 0.862]], "relaxed_in": "r²SCAN", "starting_structure": "a calculated one from the Alexandria database"}, "ground_state": {"method": "r²SCAN", "program": "dft", "energy_above_hull_meV_per_atom": 85, "magnetic_order": "none"}, "notes_on_the_results": {"notes": ["Every transition is moved up by 0.74 eV, which makes the least direct gap 3.07 eV, as in HSE06. That is also its band gap.", "The transition across r²SCAN's least direct gap, at the zone-boundary point k = (0.5, 0.5, 0), is weak: its Kane energy 2|p|²/m is 0.27 eV, as a mean over polarisations (0.00 across c and 0.81 along c). The first transition at that point whose mean Kane energy is 1 eV or more lies 0.80 eV higher.", "Some polarisation reaches 1 per μm at 3.08 eV, and at 3.29 eV all of them do, a spread of 0.21 eV. By axis, it is first reached at 3.29 eV across c and 3.08 eV along c.", "Up to 10 eV, the mean ε₂, smoothed by 0.1 eV, has 6 peaks, of which the lowest in energy and the most prominent are 6.1 at 4.4 eV, 7.2 at 5.4 eV, 7.1 at 7.7 eV and 7.5 at 9.4 eV.", "Sunlight (AM1.5G) offers 1.5 mA/cm² above the band gap of 3.07 eV, of which a film 500 nm thick on a mirror, with no reflection at its front, absorbs 1.2. With only the radiative loss of a perfect absorber with that gap, a film's efficiency would be 3.1%.", "Spin–orbit coupling, which is left out, narrows the least direct gap by 0.06 eV, and may move the onsets by as much."]}, "run_times": {"this_property": ["HSE06 single point (8 atoms, 4×4×4 k-mesh): 10 s on 16 vCPUs (Intel Xeon).", "r²SCAN single point with independent-particle optics (8 atoms, 5×5×5 k-mesh, 59 bands, k·p interpolation between the k-points): 28 s on 4 vCPUs (Intel Xeon).", "r²SCAN single point with independent-particle optics (8 atoms, 5×5×5 k-mesh, 1 k-point for the optics, 14 empty bands): 11 s on 4 vCPUs (Intel Xeon).", "Together these used 5.3 vCPU-minutes."]}}